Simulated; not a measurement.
{"property": "formation energy and charge levels of a defect in a 2D semiconductor or insulator", "host": "monolayer PtSe₂ (1T)", "formula": "PtSe2", "defect": "Ta on a site of Pt", "symbol": "Ta_Pt", "series": ["Atoms on a site of Pt, in monolayer PtSe₂, with what is put in changing", "Monolayers with Ta on the site of a cation, with the host changing"], "method": "Plane-wave PAW DFT in our DFT code, on a free-standing monolayer that repeats only in its plane, with no symmetry and no vibrations. r²SCAN+rVV10 made 54 rough relaxations in a cell of 36 sites at one k-point, from different sites, remade bonds, random moves and net spins, and from the lowest neutral shapes among 120 relaxations in the learned potential PET-MAD and in another. r²SCAN+rVV10 relaxed the lowest few at each charge in the main cell of 75 sites at Γ, and HSE06, which has no dispersion here, relaxed the lowest few of those, and each charge's shape at the next. r²SCAN+rVV10 also tried HSE06's lowest. rev-vdW-DF2 relaxed only r²SCAN+rVV10's lowest, or failing that HSE06's. Each of these three functionals has its own lattice, which is held. Forces were brought under 0.025 eV/Å. The charges from −2 to +2 were tried. The screened hybrid is a single point on HSE06's structure. It is r²SCAN with a share of exact exchange that follows the sheet's calculated screening, from 6% at short range to 100% at long range. Spin–orbit coupling is only in the values that name it, which are single points with any moment along the normal. Each listed charge's lowest state in the main cell was tested by our DFT code's search for lower electronic states. A charged cell is corrected to a lone defect by our own form of the dielectric-slab correction (after Komsa and others, Phys. Rev. X 4, 031044), with r²SCAN+rVV10's static polarisabilities and the far atoms' potentials.", "lab_check_and_known_error": "This kind missed its lab check for levels, sites and ionisation energies, and passed it for the type of doping. The levels were measured by tunnelling in Mo and W dichalcogenides on substrates, while these sheets are free, and are themselves uncertain by 0.1 to 0.35 eV. With spin–orbit shifts added, HSE06's one-electron levels missed 21 measured depths by 0.30 eV on average (14% of the gap, against a mark of 10%), mostly by being shallower, and ordered 87% of clearly different pairs rightly. Its charge transition levels missed 12 by 0.29 eV (15%), the screened hybrid's by 0.27 (14%), and both ordered only 55% rightly. HSE06 had the measured type of doping in 24 of 26 cases, and the site, shape or spin in 10 of 14, some of them measured on thicker crystals, and two hosts' ionisation energies missed by 3% on average. Before doubtful measurements were set aside those were 25 of 29, 10 of 15 and, for three hosts, 6%. No formation energy was checked against a measurement. In r²SCAN+rVV10, and mostly in Mo and W dichalcogenides, a cell about twice as large moved formation energies and levels by 0.02 eV on average (under 1% of the mean energy or gap), though a shallow carrier's can move by 0.2. In that functional VASP repeated 49 formation energies to 0.02 eV on average (0.7% of their mean size), and 99 levels to under 0.01 eV (0.3% of the gap). In 59 cases from across this kind, a search with three times the starts found an HSE06 state that was over 0.1 eV lower (4% of a typical gap) at 10 of 195 charges, by up to 0.85 eV, though at none in a Mo or W dichalcogenide.", "definitions": "A defect counts as named while its guests stay near their sites and no other atom leaves its own by most of a bond. Other defects of the same atoms, such as swaps, weren't searched in full. Charge transition levels are thermodynamic, between the lowest shapes and spins found at each charge, and include the weakly screened energy of charging a sheet in vacuum. Of the band gaps, only the screened hybrid's and G₀W₀'s have that energy too, so a level just beyond another method's edge (a negative depth) can be inside a free sheet's gap. The screened hybrid's depths can be a few tenths of an eV too large, as its gap is mostly wider than G₀W₀'s and lacks spin–orbit coupling. A substrate or a dielectric would narrow the gap, and make donors and acceptors shallower. A carrier spreads over the cell if its mean weight on the outer half of the atoms is over 60% of that on all. A charge that is only such a carrier isn't counted, and a method that doesn't hold a charge has no value for its levels. A defect that is positive at mid-gap acts as a donor, and one that is negative as an acceptor, while a neutral one may still be a deep trap. There two charges are given where a level lies within 0.1 eV, and a neutral defect's spread carrier counts as given up. The screening length is 2π times the in-plane polarisability. One-electron levels are Kohn–Sham eigenvalues above that method's valence band, aligned by the far atoms with no charge correction. They're among the ten bands on either side of the last filled one, less those that spread over the cell. Without spin or spin–orbit coupling each holds two electrons. HSE06's solid reservoirs have r²SCAN+rVV10's cells, which are scaled to its own minimum unless they hold layers, chains or molecules. In a limit that is rich in one of the host's elements, the monolayer sets the other's, and no further compound is considered. A method in which the monolayer is unstable against its elements has no such limits. Heights count from the bent sheet, and nearest atoms are in Å from the defect's middle, with z along the normal. Moments are Hirshfeld's. A small v is a vacancy.", "notes": ["HSE06 suits metals poorly, so its formation energies that rest on metallic Pt are less sure, though the levels don't rest on that. In HSE06, r²SCAN+rVV10 and rev-vdW-DF2 that metal has a cohesion of about 4.9, 6.1 and 5.9 eV an atom.", "Ta_Pt(-1) is counted, in r²SCAN+rVV10 and the runs that start from it, with a net spin of 2 μB.", "Ta_Pt(-1) has another spin within 0.05 eV in HSE06, so its spin is undecided.", "Ta_Pt(-1) has opposed moments in HSE06, which favours them, so it may be a broken-symmetry stand-in for the true spin state. Its largest moment is 0.6 μB there, and 0.4 in r²SCAN+rVV10.", "At the charge +2, r²SCAN+rVV10 didn't hold a further hole at the defect.", "In r²SCAN+rVV10 the level to the charge -2 lies well inside the conduction band, and isn't listed.", "In HSE06 the charge -1 is stable over less than 0.15 eV, which is within the method's error."], "host_values": {"lattice_constants_Å": {"HSE06": [3.692], "r²SCAN+rVV10": [3.684], "rev-vdW-DF2": [3.719]}, "bonds_in_HSE06_Å": {"Pt–Se": [2.5]}, "band_gap_eV": {"HSE06": 1.98, "screened hybrid": 2.47, "r²SCAN+rVV10": 1.57, "rev-vdW-DF2": 1.3, "r²SCAN+rVV10 with spin–orbit coupling": 1.4, "G₀W₀ from r²SCAN, on HSE06's structure": 2.35}, "valence_band_from_the_vacuum_eV": {"HSE06": -6.13, "screened hybrid": -6.44, "r²SCAN+rVV10": -5.95, "rev-vdW-DF2": -5.86, "r²SCAN+rVV10 with spin–orbit coupling": -5.75}, "static_screening_length_in_r²SCAN+rVV10_Å": 45.9, "formation_energy_eV_per_formula_unit": {"HSE06": -1.55, "r²SCAN+rVV10": -1.06, "rev-vdW-DF2": -0.88}}, "formation_energy_when_neutral_eV": {"from bcc Ta and fcc Pt": {"HSE06": -0.34, "r²SCAN+rVV10": -0.57, "rev-vdW-DF2": -0.43}, "on the two limits": "They are lower bounds, since a guest's own compounds with the host's elements may form first, which can raise them by several eV.", "Pt-rich, with Ta from bcc Ta": {"HSE06": -0.34, "r²SCAN+rVV10": -0.57, "rev-vdW-DF2": -0.43}, "Se-rich, with Ta from bcc Ta": {"HSE06": -1.89, "r²SCAN+rVV10": -1.63, "rev-vdW-DF2": -1.31}}, "charge_with_the_Fermi_level_at_mid_gap": {"HSE06": "+1 or 0", "screened hybrid": "+1", "r²SCAN+rVV10": "+1 or 0", "rev-vdW-DF2": "+1 or 0"}, "charges_stable_within_the_gap": {"HSE06": [1, 0, -1], "screened hybrid": [1, 0, -1]}, "charge_transition_levels": [{"transition": "(+1/0)", "from_the_vacuum_eV": {"HSE06": -5.08, "screened hybrid": -5.1, "r²SCAN+rVV10": -5.09, "rev-vdW-DF2": -5.14, "r²SCAN+rVV10 with spin–orbit coupling": -5.09}, "above_the_valence_band_eV": {"HSE06": 1.06, "screened hybrid": 1.34, "r²SCAN+rVV10": 0.86, "rev-vdW-DF2": 0.73, "r²SCAN+rVV10 with spin–orbit coupling": 0.67}, "below_the_conduction_band_eV": {"HSE06": 0.92, "screened hybrid": 1.13, "r²SCAN+rVV10": 0.71, "rev-vdW-DF2": 0.58, "r²SCAN+rVV10 with spin–orbit coupling": 0.73}}, {"transition": "(0/-1)", "caution": "Some of these results are doubtful; see the notes after them.", "from_the_vacuum_eV": {"HSE06": -4.19, "screened hybrid": -4.25, "r²SCAN+rVV10": -4.26, "rev-vdW-DF2": -4.36, "r²SCAN+rVV10 with spin–orbit coupling": -4.24}, "above_the_valence_band_eV": {"HSE06": 1.94, "screened hybrid": 2.19, "r²SCAN+rVV10": 1.69, "rev-vdW-DF2": 1.5, "r²SCAN+rVV10 with spin–orbit coupling": 1.51}, "below_the_conduction_band_eV": {"HSE06": 0.04, "screened hybrid": 0.28, "r²SCAN+rVV10": -0.12, "rev-vdW-DF2": -0.2, "r²SCAN+rVV10 with spin–orbit coupling": -0.11}, "notes_on_the_results": {"caution": ["At the charge -1, r²SCAN+rVV10 has another shape or spin than HSE06, and rev-vdW-DF2 starts from that."]}}], "agreement_of_the_methods": "HSE06, r²SCAN+rVV10 and rev-vdW-DF2 agree on the sign of the formation energy from the elements, and span 0.23 eV, or 40% of the largest. HSE06, screened hybrid, r²SCAN+rVV10 and rev-vdW-DF2 agree on its charge at mid-gap, though a level lies close to there. From the vacuum, the 4 functionals' (+1/0) levels span 0.06 eV, or 3% of HSE06's gap. From the vacuum, the 4 functionals' (0/-1) levels span 0.17 eV, or 9% of HSE06's gap.", "states": [{"charge": 1, "method": "HSE06", "net_spin_μB": 0, "structure": "One Ta lies 0.42 Å sideways from a site of Pt, with 6 Se at 2.49 (×2), 2.59 (×2) and 2.75 (×2) Å and 3 Pt at 3.23 and 3.44 (×2) Å.", "Bader_charges_e": ["Ta +1.97"], "one_electron_levels_in_the_gap_eV": {"HSE06": ["1.74: empty, 50% on Se, 31% on Pt, 19% on Ta", "1.82: empty, 56% on Se, 33% on Pt, 11% on Ta", "1.90: empty, 60% on Se, 34% on Pt, 6% on Ta"], "r²SCAN+rVV10 with spin–orbit coupling": ["1.12 (×2): empty", "1.20 (×2): empty", "1.28 (×2): empty", "1.33 (×2): empty", "1.36 (×2): empty"]}, "charge_correction_eV": 0.73, "nearest_atoms": ["Ta 0.00 0.00 0.00", "Se -2.01 1.36 -1.29", "Se -0.17 2.42 1.29", "Se 1.73 -0.80 1.61", "Se -0.17 -1.90 -1.61", "Se 1.63 1.44 -1.41", "Se -2.07 -0.69 1.41", "Pt 1.61 -2.80 0.00", "Pt 3.42 0.35 0.03", "Pt -2.02 -2.79 -0.03", "Pt -2.03 3.51 0.00", "Pt -3.89 0.36 0.03", "Pt 1.63 3.55 -0.03"]}, {"charge": 0, "method": "HSE06", "net_spin_μB": 1, "structure": "One Ta lies 0.42 Å sideways from a site of Pt, with 6 Se at 2.49, 2.54 (×2), 2.70 (×2) and 2.77 Å and 2 Pt at 3.29 Å.", "largest_moments_μB": ["Ta 0.62", "Pt 0.07", "Pt 0.07", "Se 0.06", "Se 0.06"], "Bader_charges_e": ["Ta +1.83"], "one_electron_levels_in_the_gap_eV": {"HSE06": ["1.08: up, filled, 43% on Ta, 38% on Se, 19% on Pt", "1.97: up, empty, 61% on Se, 37% on Pt"], "r²SCAN+rVV10 with spin–orbit coupling": ["0.93: filled", "1.28 (×2): empty", "1.32 (×2): empty", "1.37: empty"]}, "nearest_atoms": ["Ta 0.00 0.00 0.00", "Se -2.12 1.23 -1.29", "Se 1.63 -0.94 1.63", "Se -0.30 2.34 1.31", "Se -2.18 -0.91 1.31", "Se 1.57 1.36 -1.46", "Se -0.39 -2.04 -1.46", "Pt 1.46 -2.95 0.03", "Pt 3.28 0.21 0.03", "Pt -2.16 3.37 0.00", "Pt -4.00 0.19 0.00", "Pt 1.51 3.43 -0.02", "Pt -2.22 -3.02 -0.02"], "next_states_found": [{"higher_by_eV": {"HSE06": 0.13}, "net_spin_μB": 1, "structure": "One Ta lies 0.06 Å along the normal and 0.44 Å sideways from a site of Pt, with 6 Se at 2.44, 2.54 (×2), 2.69 (×2) and 2.80 Å and 2 Pt at 3.23 and 3.26 Å."}]}, {"charge": -1, "method": "HSE06", "net_spin_μB": 0, "structure": "One Ta lies 0.46 Å sideways from a site of Pt, with 6 Se at 2.45, 2.54 (×2), 2.71 (×2) and 2.81 Å and 2 Pt at 3.22 and 3.25 Å.", "largest_moments_μB": ["Ta 0.58", "Pt -0.34", "Se -0.29", "Se -0.16", "Pt 0.09", "Pt 0.08", "Se 0.07"], "Bader_charges_e": ["Ta +1.82"], "one_electron_levels_in_the_gap_eV": {"HSE06": ["1.19: up, filled, 40% on Ta, 39% on Se, 21% on Pt", "1.01: down, filled, 66% on Se, 33% on Pt"], "r²SCAN+rVV10 with spin–orbit coupling": ["0.95: filled", "0.99: filled", "1.35: empty"]}, "charge_correction_eV": 0.75, "nearest_atoms": ["Ta 0.00 0.00 -0.07", "Se 2.15 -1.24 1.24", "Se -1.60 0.72 -1.78", "Se 2.22 0.91 -1.33", "Se -1.53 -1.37 1.41", "Se 0.35 -2.37 -1.34", "Se 0.44 1.98 1.45", "Pt -1.40 2.90 0.01", "Pt -3.24 -0.25 -0.07", "Pt 4.04 -0.21 -0.03", "Pt 2.21 -3.39 -0.02", "Pt 2.26 3.00 0.03", "Pt -1.46 -3.46 -0.01"], "next_states_found": [{"higher_by_eV": {"HSE06": 0.0}, "net_spin_μB": 2, "structure": "One Ta lies 0.47 Å sideways from a site of Pt, with 6 Se at 2.45, 2.53 (×2), 2.71 (×2) and 2.81 Å and 2 Pt at 3.21 and 3.25 Å."}, {"higher_by_eV": {"HSE06": 0.21}, "net_spin_μB": 0, "structure": "One Ta lies 0.09 Å along the normal and 0.47 Å sideways from a site of Pt, with 6 Se at 2.47 (×2), 2.49, 2.74 (×2) and 2.78 Å and 2 Pt at 3.24 Å."}]}], "run_times": ["r²SCAN+rVV10 single point in our DFT code (36 atoms): 16 s on 4 vCPUs (AMD EPYC).", "r²SCAN+rVV10 rough relaxations of the search, up to eight in turn, in our DFT code, 12 runs (36 atoms): 114 to 2,281 s each on 4 vCPUs (AMD EPYC, Intel Xeon).", "relaxations with a learned potential, and not DFT (36 atoms): 7 s on one shared H100.", "relaxations with the learned potential PET-MAD, and not DFT (36 atoms): 55 s on 16 vCPUs (Intel Xeon).", "r²SCAN+rVV10 single point in our DFT code, 5 runs (75 atoms): 33 to 90 s each on 16 vCPUs (AMD EPYC, Intel Xeon).", "r²SCAN+rVV10 relaxation in our DFT code, 8 runs (75 atoms): 72 to 320 s each on 16 vCPUs (AMD EPYC, Intel Xeon).", "HSE06 single point in our DFT code (75 atoms): 15 s on one H200.", "HSE06 relaxation in our DFT code, 9 runs (75 atoms): 11 to 24 s each on one H200.", "HSE06 search for a lower electronic state in our DFT code, 2 runs (75 atoms): 29 to 30 s each on one H200.", "r²SCAN+rVV10 search for a lower electronic state in our DFT code, 3 runs (75 atoms): 211 to 415 s each on 16 vCPUs (Intel Xeon, Intel Xeon Platinum 8375C).", "screened hybrid single point in our DFT code (75 atoms): 23 s on one H200.", "screened hybrid single point with a search for a lower electronic state in our DFT code, 2 runs (75 atoms): 36 to 75 s each on one H200.", "rev-vdW-DF2 single point in our DFT code (75 atoms): 21 s on 16 vCPUs (AMD EPYC).", "rev-vdW-DF2 relaxation with a search for a lower electronic state in our DFT code, 3 runs (75 atoms): 49 to 296 s each on 16 vCPUs (AMD EPYC, AMD EPYC 9755).", "r²SCAN+rVV10 spin–orbit single point in our DFT code (75 atoms): 12 s on one H100.", "r²SCAN+rVV10 spin–orbit single point with a search for a lower electronic state in our DFT code, 2 runs (75 atoms): 16 to 29 s each on one H200.", "HSE06 search for a lower electronic state in our DFT code (75 atoms): 1,021 s on 16 vCPUs (Intel Xeon).", "screened hybrid single point with a search for a lower electronic state in our DFT code, in which at least one calculation stopped for want of memory (75 atoms): 3,771 s on 16 vCPUs (AMD EPYC 9755).", "screened hybrid single point with a search for a lower electronic state in our DFT code (75 atoms): 88 s on one H100.", "r²SCAN+rVV10 spin–orbit single point with a search for a lower electronic state in our DFT code (75 atoms): 33 s on one H100."]}